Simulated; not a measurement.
{"formula": "NbIr6Al5", "space_group": "Immm", "property": "Bader charges", "method": {"name": "r²SCAN, with Bader's analysis of the density", "program": "our DFT code", "known_error": "In our tests on over 100 crystals, our DFT code's and VASP's mean charges of an element differed by 0.01 e in the median, and by about 0.3 e at most, in perchlorates, where our DFT code's match a calculation with all the electrons."}, "notes": ["Sites are numbered by element in the order of the structure's list, and are given only where an element's atoms differ by 0.05 e or more.", "A Bader charge is not an oxidation state: in a salt it's usually smaller, and in an alloy it also counts how the atoms share the space.", "Our own script averages the atoms' charges, and gives any maximum of the density on a bond between two like atoms of a non-metal or metalloid to those atoms.", "Electrons between the atoms, as in an electride, count as an atom's unless the density has a maximum there.", "The values leave out spin–orbit coupling."], "values": {"mean_charges_e": {"Nb": 1.6, "Ir": -2.11, "Al": 2.21}, "charges_of_unlike_sites_e": {"Ir1": -2.05, "Ir2": -2.14, "Al1": 2.25, "Al2": 2.24, "Al3": 2.17}, "mean_basin_volumes_Å3": {"Nb": 11.2, "Ir": 22.5, "Al": 4.5}}, "structure": {"cell": {"a": 4.128, "b": 6.603, "c": 12.385}, "sites": [["Nb", "2a", 0, 0, 0], ["Ir", "4h", 0, 0.239, 0.5], ["Ir", "8l", 0, 0.2545, 0.1674], ["Al", "2d", 0.5, 0, 0.5], ["Al", "4i", 0, 0, 0.3317], ["Al", "4j", 0.5, 0, 0.1677]], "relaxed_in": "r²SCAN", "starting_structure": "a calculated one from the Alexandria database"}, "ground_state": {"method": "r²SCAN", "program": "our DFT code", "energy_above_hull_meV_per_atom": 93, "magnetic_order": "none"}, "run_times": {"this_property": ["Our DFT code, r²SCAN single point with Bader charges (12 atoms, 480 k-points): 46 s on 4 vCPUs (Intel Xeon)."]}}